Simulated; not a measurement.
{"formula": "ZnInGaO4", "space_group": "R3m", "property": "a dopant's or impurity's charge states, levels and formation energy", "of": {"defect": "Na on In's site"}, "series": ["Guests on In's site in ZnInGaO4 (R3m)", "Na on In's site in different crystals"], "results": {"r²SCAN": {"method": {"name": "r²SCAN supercell at one k-point, searched from several starting structures in PBEsol, corrected for its size, and set against HSE06's band edges, with the energies of the states that are stable or nearly so from a larger supercell of 175 atoms", "program": "VASP 6.6.1 for the supercells and the alignment of the band edges, and our DFT code for the host's permittivities, gap in HSE06 and competing phases, with our own scripts for the search, the relaxations and the size correction", "known_error": "As it's run here, against 16 measured levels of s and p elements on a site (12 in Si or Ge), this method was 0.09 eV off on average, or 7% of the gap (34% at worst), where guessing mid-gap is 31% off. That passed our mark. It gave no value for 2 more. The tests of the method as it's run here weren't blind: the calculation, and our rules for which values count, were refined after results on those cases had been seen, though nothing was fitted to them. Localised holes have come out as much as 0.8 eV too deep, which for Zn in Ga₂O₃ was 108% of the measured depth. Formation energies were checked only for 8 interstitial 3d metals in Si, and were 0.43 eV (16%) from measured ones on average, and mostly too low.", "formation_energies": "They are VASP's, all raised by 0.10 eV, which is our DFT code's difference from it on single points at a charge of −2, each with its own elements. That is because VASP's PAW files here are lighter."}, "values": {"host_band_gap_in_HSE06_eV": 3.03, "stable_charges": [0, -1, -2], "further_charges_may_be_stable": true, "transition_levels": [{"charges": "0/-1", "above_valence_band_eV": null, "below_conduction_band_eV": null}, {"charges": "-1/-2", "rests_on": "the carrier's orbital in the distorted cell without it, which avoids self-interaction", "above_valence_band_eV": 1.09, "below_conduction_band_eV": 1.94, "kind": "hole localised at the defect"}], "formation_energy_with_fermi_level_at_valence_band_top_eV": {"0": 4.7, "-1": 5.01, "-2": 6.1}, "formation_energy_with_fermi_level_in_mid_gap_eV": 3.08, "growth_for_these_energies": {"favours_the_defect": "most", "chemical_potentials_from_elements_at_0_K_eV": {"Na": -2.34, "In": -2.98}, "in_equilibrium_with": ["the phases into which the crystal would decompose, in its place", "O₂ gas at 1000 K and 1 bar", "solid In₂O₃ from the Materials Project", "solid NaInO₂ from the Materials Project"]}, "unpaired_electrons": {"0": 0, "-1": 1, "-2": 0}, "capture_of_a_carrier": {"charge_before": -1, "captures": "electron", "zero_phonon_line_eV": 1.94, "relaxation_energy_eV": 0.8, "mean_phonon_energy_meV": 56, "huang_rhys_factor": 14.1, "classical_barrier_to_nonradiative_capture_eV": 0.41, "emission_peak_if_radiative_eV": 1.14, "emission_width_at_300_K_eV": 0.56}}, "bader_charges": {"method": "Bader's partition of r²SCAN's density in our DFT code, on VASP's structures and spins, in units of e. They are usually much smaller than formal charges.", "by_the_cell's_charge": {"0": {"guest": 0.86, "atom_that_it_replaces": 1.96, "nearest_neighbours": [{"element": "O", "count": 6, "mean_charge": -1.12, "in_the_perfect_crystal": -1.31}]}, "−2": {"guest": 0.86, "atom_that_it_replaces": 1.96, "nearest_neighbours": [{"element": "O", "count": 6, "mean_charge": -1.33, "in_the_perfect_crystal": -1.31}]}}}, "second_code": {"method": "Our DFT code repeated the stable states in r²SCAN as single points on VASP's structures and spins, with its own PAW files and its own energies of the elements. It then searched each for a lower electronic state, with the spin free and the atoms held. The structures, the band edges, any change in a larger supercell and any hydrogen-like estimate are taken from the first calculation, so those aren't checked. For a localised carrier only the closed shell at its structure was repeated, since its energy is taken from that.", "levels_above_valence_band": {"(−1/−2)": {"VASP_eV": 1.09, "dft_eV": 1.08, "difference_as_percent_of_the_gap": -0.4}}, "formation_energy_from_the_elements_in_mid_gap": {"VASP_eV": 3.61, "dft_eV": 3.72, "difference_as_percent": 2.9}, "search_by_charge": {"0": "It found no state more than 0.05 eV lower.", "−2": "It found no state more than 0.05 eV lower."}}}, "HSE06": {"method": {"name": "HSE06 supercell at one k-point, with the atoms relaxed from where r²SCAN left them after a search in PBEsol, and corrected for its size, with r²SCAN's changes of energy in a larger supercell of 175 atoms", "program": "Our DFT code, after the semilocal runs in VASP 6.6.1, with our own scripts for the search, the relaxations and the size correction", "known_error": "As it's run here, against 18 measured levels of s and p elements on a site (13 in Si or Ge), this method was 0.08 eV off on average, or 9% of the gap (36% at worst), and mostly too high, where guessing mid-gap is 32% off. That passed our mark. The tests of the method as it's run here weren't blind: the calculation, and our rules for which values count, were refined after results on those cases had been seen, though nothing was fitted to them. It usually binds a localised hole less deeply than the study in r²SCAN does."}, "values": {"host_band_gap_eV": 3.06, "stable_charges": [0, -1, -2], "further_charges_may_be_stable": true, "transition_levels": [{"charges": "0/-1", "above_valence_band_eV": 0.79, "below_conduction_band_eV": 2.27}, {"charges": "-1/-2", "above_valence_band_eV": 0.97, "below_conduction_band_eV": 2.09}], "capture_of_a_carrier": {"charge_before": -1, "captures": "electron", "zero_phonon_line_eV": 2.09, "relaxation_energy_eV": 1.02, "mean_phonon_energy_meV": 44, "huang_rhys_factor": 23.5, "classical_barrier_to_nonradiative_capture_eV": 0.28, "emission_peak_if_radiative_eV": 1.06, "emission_width_at_300_K_eV": 0.6}}}, "DD-RSH-CAM": {"method": {"name": "DD-RSH-CAM supercell at one k-point, with the atoms relaxed from where r²SCAN left them after a search in PBEsol, and from its own state with a further hole, and corrected for its size, with r²SCAN's changes of energy in a larger supercell of 175 atoms", "program": "Our DFT code, after the semilocal runs in VASP 6.6.1, with our own scripts for the search, the relaxations and the size correction", "known_error": "As it's run here, against 16 measured levels of s and p elements on a site (13 in Si or Ge), this method was 0.10 eV off on average, or 10% of the gap (42% at worst), and mostly too high, where guessing mid-gap is 31% off. That passed our mark. It gave no value for 2 more. The tests of the method as it's run here weren't blind: the calculation, and our rules for which values count, were refined after results on those cases had been seen, though nothing was fitted to them. Localised holes have come out over 1 eV too deep, which for Li in MgO is over 150% of the measured depth."}, "values": {"host_band_gap_eV": 4.49, "stable_charges": [0, -1, -2], "further_charges_may_be_stable": true, "transition_levels": [{"charges": "0/-1", "above_valence_band_eV": 2.07, "below_conduction_band_eV": 2.42}, {"charges": "-1/-2", "above_valence_band_eV": 2.36, "below_conduction_band_eV": 2.13}], "capture_of_a_carrier": {"charge_before": -1, "captures": "electron", "zero_phonon_line_eV": 2.13, "relaxation_energy_eV": 1.29, "mean_phonon_energy_meV": 43, "huang_rhys_factor": 30.1, "classical_barrier_to_nonradiative_capture_eV": 0.13, "emission_peak_if_radiative_eV": 0.83, "emission_width_at_300_K_eV": 0.67}}}}, "agreement": "The functionals r²SCAN, HSE06 and DD-RSH-CAM agree that this defect can turn negative (an acceptor level), and that it is stable at a charge of 0, −1 and −2. A level counts here however deep it is, and needn't dope the crystal. Further charges may be stable in each. Of the levels that can be compared, (−1/−2) differs most: r²SCAN, HSE06 and DD-RSH-CAM put it 36%, 32% and 53% of the way up their gaps, and differ by 21% of the gap. Levels that aren't settled in r²SCAN are left out of this comparison, and may differ more. These results aren't independent: the hybrids start from r²SCAN's structures and spins, from each other's, or from their own with a further hole, and try no other charge, and r²SCAN takes HSE06's band edges. At a charge of 0 their spins differ, with a net moment of 0 μB in r²SCAN, 0 μB in HSE06 and 2 μB in DD-RSH-CAM.", "formation_energy_from_the_elements_in_mid_gap": {"about": "The guest comes from its element at 0 K, and any atom that it replaces returns to its own, so no compound limits their chemical potentials. The Fermi level is in the middle of HSE06's gap, and each method has its own lowest charge there. The elements have r²SCAN's structures and magnetic orders in each method, but for weak moments and moves worth under 0.05 eV, and any change that r²SCAN found in a larger supercell is added in each, unless the notes on HSE06 say otherwise. Unless it's noted otherwise, the r²SCAN and rev-vdW-DF2 values are VASP's, shifted by our DFT code's difference from it on single points in r²SCAN. The HSE06 value comes from the same code and supercells as its levels, with no dispersion forces. The rev-vdW-DF2 value comes from single points in VASP on r²SCAN's structures and spins, at each charge within 0.5 eV of the lowest in r²SCAN. HSE06's and rev-vdW-DF2's formation energies haven't been checked against measurements.", "r²SCAN": {"program": "VASP, shifted towards our DFT code", "charge": -2, "energy_eV": 3.72}, "HSE06": {"program": "our DFT code", "charge": -2, "energy_eV": 3.7, "by_charge_with_fermi_level_at_valence_band_top_eV": {"0": 5.0, "−1": 5.79, "−2": 6.76}}, "rev-vdW-DF2": {"program": "VASP, shifted towards our DFT code", "charge": -2, "energy_eV": 3.45}, "agreement": {"on_the_sign": "they agree", "spread_eV": 0.27, "spread_as_percent_of_the_mean_size": 7}}, "explaining_quantities": {"about": "These are for the first supercell, and the charges that came out stable, except those whose energy is only an estimate. Each functional relaxes from the last one's structure, and stops once it's predicted to gain under 8 meV more (16 in r²SCAN, after its first step), so distances may be a few hundredths of an Å off its own minimum, or still the last one's. One k-point can split bonds that should be equal, by as much as 6% for a soft centre in a narrow gap, and so a splitting of that size doesn't show a real distortion. A guest's move off its site may be false too. Orbitals are Kohn–Sham ones at the supercell's one k-point, which misses the band edges, and count from that functional's own valence-band top with no correction for the cell's charge, so they aren't transition levels. The nearest atoms needn't all be bonded.", "host_band_edges_on_r²SCAN's_structure_with_the_mean_potentials_aligned": {"r²SCAN": {"valence_band_top_eV": 0.0, "conduction_band_bottom_eV": 1.76}, "HSE06": {"valence_band_top_eV": -0.96, "conduction_band_bottom_eV": 2.07}}, "host_static_permittivity_in_r²SCAN_principal_values": [9.4, 9.4, 13.0], "r²SCAN": {"moments_and_shares": "within VASP's atomic spheres", "nearest_atoms_of_the_replaced_atom_Å": {"O": [2.19, 2.19, 2.19, 2.19, 2.19, 2.19]}, "by_charge": {"0": {"nearest_atoms_Å": {"O": [2.18, 2.18, 2.23, 2.23, 2.34, 2.4, 2.71]}, "guest_off_its_site_Å": 0.31, "largest_move_of_a_host_atom_Å": 0.98, "the_cell's_moment_μB": 0, "highest_filled_orbital": {"eV": 0.19, "percent_on_the_guest": 0}, "lowest_empty_orbital": {"eV": 2.54, "percent_on_the_guest": 0}}, "-1": {"nearest_atoms_Å": {"O": [2.31, 2.31, 2.31, 2.32, 2.34, 2.41]}, "guest_off_its_site_Å": 0.05, "largest_move_of_a_host_atom_Å": 0.23, "percent_of_the_trapped_carrier_on_the_guest": 0}, "-2": {"nearest_atoms_Å": {"O": [2.32, 2.33, 2.33, 2.33, 2.33, 2.33]}, "guest_off_its_site_Å": 0.0, "largest_move_of_a_host_atom_Å": 0.15, "the_cell's_moment_μB": 0, "highest_filled_orbital": {"eV": -0.07, "percent_on_the_guest": 0}, "lowest_empty_orbital": {"eV": 2.91, "percent_on_the_guest": 0}}}}, "HSE06": {"moments_and_shares": "Hirshfeld's and Voronoi's, in our DFT code", "nearest_atoms_of_the_replaced_atom_Å": {"O": [2.18, 2.18, 2.18, 2.19, 2.19, 2.19]}, "by_charge": {"0": {"nearest_atoms_Å": {"O": [2.19, 2.2, 2.25, 2.25, 2.38, 2.46, 2.68]}, "guest_off_its_site_Å": 0.3, "largest_move_of_a_host_atom_Å": 1.02, "the_cell's_moment_μB": 0, "highest_filled_orbital": {"eV": 0.35, "percent_on_the_guest": 1}, "lowest_empty_orbital": {"eV": 3.93, "percent_on_the_guest": 0}}, "-1": {"nearest_atoms_Å": {"O": [2.29, 2.33, 2.33, 2.33, 2.33, 2.49]}, "guest_off_its_site_Å": 0.08, "largest_move_of_a_host_atom_Å": 0.25, "the_cell's_moment_μB": 1, "moment_on_the_guest_μB": 0.01, "highest_filled_orbital": {"eV": 0.01, "percent_on_the_guest": 1}, "lowest_empty_orbital": {"eV": 1.41, "percent_on_the_guest": 2}}, "-2": {"nearest_atoms_Å": {"O": [2.34, 2.34, 2.35, 2.35, 2.35, 2.35]}, "guest_off_its_site_Å": 0.01, "largest_move_of_a_host_atom_Å": 0.17, "the_cell's_moment_μB": 0, "highest_filled_orbital": {"eV": 0.06, "percent_on_the_guest": 1}, "lowest_empty_orbital": {"eV": 4.25, "percent_on_the_guest": 0}}}}, "DD-RSH-CAM": {"moments_and_shares": "Hirshfeld's and Voronoi's, in our DFT code", "nearest_atoms_of_the_replaced_atom_Å": {"O": [2.18, 2.18, 2.18, 2.18, 2.18, 2.19]}, "by_charge": {"0": {"nearest_atoms_Å": {"O": [2.19, 2.21, 2.26, 2.34, 2.63, 2.65, 2.72]}, "guest_off_its_site_Å": 0.26, "largest_move_of_a_host_atom_Å": 0.3, "the_cell's_moment_μB": 2, "moment_on_the_guest_μB": 0.02, "highest_filled_orbital": {"eV": 0.04, "percent_on_the_guest": 0}, "lowest_empty_orbital": {"eV": 3.88, "percent_on_the_guest": 4}}, "-1": {"nearest_atoms_Å": {"O": [2.26, 2.31, 2.32, 2.35, 2.35, 2.58]}, "guest_off_its_site_Å": 0.11, "largest_move_of_a_host_atom_Å": 0.29, "the_cell's_moment_μB": 1, "moment_on_the_guest_μB": 0.01, "highest_filled_orbital": {"eV": 0.16, "percent_on_the_guest": 0}, "lowest_empty_orbital": {"eV": 3.99, "percent_on_the_guest": 3}}, "-2": {"nearest_atoms_Å": {"O": [2.36, 2.37, 2.37, 2.37, 2.37, 2.37]}, "guest_off_its_site_Å": 0.01, "largest_move_of_a_host_atom_Å": 0.2, "the_cell's_moment_μB": 0, "highest_filled_orbital": {"eV": 0.18, "percent_on_the_guest": 0}, "lowest_empty_orbital": {"eV": 5.72, "percent_on_the_guest": 0}}}}}, "structure": {"host": {"relaxed_in": "r²SCAN", "relaxed_by": "our DFT code", "cell": {"a": 3.311, "c": 25.765}, "sites": [["Zn", "3a", 0, 0, 0], ["In", "3a", 0, 0, 0.2157], ["Ga", "3a", 0, 0, 0.4317], ["O", "3a", 0, 0, 0.0977], ["O", "3a", 0, 0, 0.3553], ["O", "3a", 0, 0, 0.5074], ["O", "3a", 0, 0, 0.9235]], "starting_structure": "a calculated one from the Materials Project"}, "defect_in_r²SCAN": {"supercell_vectors_Å": [[-4.966, -8.601, 0.0], [4.966, -8.601, 0.0], [-1.655, -4.779, 8.588]], "the_16_nearest_atoms_from_the_guest_by_charge_Å": {"0": [["O", -0.09, 2.02, -0.8], ["O", 1.71, -1.06, -0.83], ["O", -1.54, -0.02, 1.61], ["O", -0.77, -1.34, 1.61], ["O", -1.9, -1.06, -0.86], ["O", 1.7, 0.98, 1.39], ["O", -0.08, -0.05, -2.71], ["In", 3.2, -0.02, 0.31], ["In", 1.57, 2.79, 0.35], ["Ga", -0.1, 1.86, -2.69], ["Ga", 1.58, -0.99, -2.73], ["In", 1.66, -2.9, 0.14], ["In", -1.7, 2.89, 0.17], ["In", -1.81, -2.85, 0.27], ["Ga", -1.75, -1.01, -2.72], ["In", -3.4, -0.14, 0.27]], "-1": [["O", -1.79, 1.0, 1.05], ["O", 1.79, 0.99, 1.08], ["O", 1.73, -1.07, -1.11], ["O", -1.73, -1.08, -1.11], ["O", 0.02, 2.03, -1.16], ["O", 0.0, -2.08, 1.21], ["O", 0.0, -0.04, -3.08], ["In", 1.64, 2.8, 0.01], ["In", -1.64, 2.8, -0.04], ["In", 3.27, -0.03, -0.03], ["In", -3.28, -0.03, -0.04], ["In", 1.66, -2.89, -0.03], ["In", -1.67, -2.9, -0.01], ["Zn", -1.67, 0.92, 2.96], ["Zn", 1.65, 0.93, 2.98], ["O", -0.02, -0.03, 3.54]], "-2": [["O", -1.78, 1.03, 1.08], ["O", 1.77, -1.02, -1.11], ["O", 0.0, 2.05, -1.11], ["O", 1.77, 1.03, 1.11], ["O", -1.77, -1.03, -1.11], ["O", 0.0, -2.05, 1.11], ["O", 0.01, 0.0, -3.04], ["In", 3.27, 0.0, 0.01], ["In", 1.63, 2.83, 0.02], ["In", 1.63, -2.83, 0.01], ["In", -1.63, -2.83, 0.02], ["In", -1.64, 2.83, 0.0], ["In", -3.27, 0.0, 0.0], ["Zn", -1.66, 0.96, 2.98], ["Ga", 0.0, 1.91, -2.99], ["Ga", -1.66, -0.96, -2.99]]}}}, "notes": {"on all the methods": ["Charges from 0 to −2 were calculated, in a supercell of 63 atoms whose images lie 9.9 Å apart. There, at one mean-value k-point, away from Γ, VASP relaxed 33 defect structures with PBEsol, and then, with r²SCAN, the best at each charge that the defect held. A relaxation stops, often at its first step in the second functional, once it is predicted to gain under 4 meV more in the first or 8 meV in the second (16 after its first step), and that gain is counted. One that runs out of steps may have up to 50 meV left. The size correction (after Kumagai and Oba) uses a static permittivity of 9.4 to 13.0 by axis. Of the structures in PBEsol, 16 began from random distortions, at charges of 0 and −2. Where PBEsol left other forms near the best there, the lowest few were relaxed in r²SCAN too. Last, one in PBEsol began from the best structure of a nearby charge. That stage found no clearly lower state that is counted.", "No run was made at a positive charge, since the search stops where PBEsol shows no level of the defect's own for more holes, so such a state isn't ruled out.", "Only the nearest neighbours are listed, so longer bonds may be left out.", "Every value leaves out spin–orbit coupling, which in r²SCAN narrows the host's gap by 0.02 eV (1%).", "The host was relaxed with its symmetry kept. On a coarser k-mesh that both codes took, VASP's gap with the supercell's PAW files differs from our DFT code's in HSE06 by −0.051 eV (−1.7%), and in DD-RSH-CAM by −0.065 eV (−1.5%). The conduction-band bottom is set by our DFT code's gap, so depths below it from VASP's cells would change by as much against VASP's own.", "DD-RSH-CAM's share of exact exchange comes from the electronic permittivity in r²SCAN, and wasn't made self-consistent. Fitted to the screening in the random-phase approximation on r²SCAN's bands, its inverse range is 1.45 Å⁻¹.", "The search can still miss a lower structure. In 91 settled defects of a random sample, twelve further random starting structures at each charge that they held lowered the least energy at some Fermi level by over 0.1 eV in 11, in r²SCAN's first supercell. The median of those falls was 0.4 eV (17% of the gap), and the largest 1.9 eV. Counting unstable charges too, 27 of 424 states fell by over 0.1 eV. This record's values include no such further random structures.", "To scale any error here, 0.1 eV is 3.3% of this crystal's gap in HSE06. The tests and other runs of ours that the methods' notes cite mostly used earlier builds of the programs."], "on r²SCAN": ["Aligned by the mean electrostatic potential, HSE06's valence-band top lies 0.96 eV below r²SCAN's, and its conduction-band bottom 0.32 eV above r²SCAN's, whose gap is 1.76 eV with the supercell's settings. Unless it is said below, a deep level stays put while those edges move, so its depth changes by that edge's shift.", "With r²SCAN, VASP also relaxed the states that are stable or nearly so in a larger supercell, of 175 atoms whose images lie 12.8 Å apart, and corrected them likewise. That changed their energies by −0.14 eV at 0, +0.06 eV at −1 with the hole trapped and −0.01 eV at −2. The results include those changes, while the structures and the relaxation that follows a capture are the first cell's. Any other charge takes the change of the nearest one that was repeated without a trapped carrier. Counting from the valence-band top, the first cell alone gave (0/−1) unsettled at 0.11 eV; (−1/−2) at 1.16 eV.", "The level (0/−1) isn't settled, since if the localised hole comes out too deep, it comes out too near the valence band. The crossing (0/−2) doesn't depend on that, and lies 0.70 eV above the valence-band top. At the level (−1/−2) the hole is localised on and around one O (one with 2 In, 1 Na and 1 Zn neighbours). Its energy is taken from the orbital that it empties, in the distorted cell with that orbital filled, since r²SCAN would spread it out, and moves with the valence-band top from r²SCAN to HSE06.", "At a charge of −2, it has 6 O at 2.33 Å, where In had 6 O at 2.19 Å. At a charge of 0, it has 6 O at 2.18 to 2.40 Å, where In had 6 O at 2.19 Å, and lies 0.3 Å off the site, and 2 O atoms have moved 1.0 Å off their sites, and two O have formed a bond of 1.53 Å. At a charge of −1 the defect has the localised hole. 34% of its orbital is on one O, with 26% on one Zn and 23% in all on three more O nearby. The first O's bond to Zn, of 1.92 Å, hardly changes, its 2 bonds to In, of 2.11 Å, lengthen by 0.11 Å, and its bond to Na, of 2.33 Å, lengthens by 0.08 Å.", "These energies put the crystal 22 meV per atom above its competing phases of other formulas, which is within the functional's error, so it is taken as level with them, which narrows the chemical potentials' range or fixes them.", "At a charge of −1 the defect can capture an electron from the conduction-band bottom, which frees 1.94 eV. The atoms then move, by 1.8 amu^½ Å in mass-weighted distance, and give 0.80 eV to phonons, so the emission peaks at 1.14 eV. Of that relaxation, 0.38 eV is the correction for the cell's size, mostly for the ions' polarisation beyond it. The motion and its forces are only those within the cell. By the forces that set off that motion, the phonons' mean energy is 56 meV, and so the Huang–Rhys factor is 14. That makes the band 0.50 eV wide at half its height in the cold, and 0.56 eV at 300 K. The two states' parabolas cross 0.41 eV up, which is the classical barrier to capture without light. Any error in HSE06's gap passes into these energies. Stiff modes rule the phonons' mean energy, so the Huang–Rhys factor is a lower bound. In our tests of an earlier version of this method in GaN, emission peaks were 0.15 to 0.9 eV too low, or 4 to 26% of its gap.", "By this method a hole also traps itself in the perfect crystal, by perhaps 0.25 eV, so no more than the rest of its depth binds it to the defect.", "These numbers aren't settled, and are only for information. Counted from the valence-band top, the runs put the level (0/−1) at 0.32 eV.", "O₂ is taken as no richer than at 1000 K and 1 bar, and all else is at 0 K.", "HSE06 often makes so wide a gap too narrow, by a few tenths of an eV or, in the widest, by over 2 eV, so levels may lie further from one edge or both than is given, and one just inside the true gap may be missed. The edges' error also passes into the formation energies of charged states, and of those with a shallow or localised carrier.", "The chemical potentials rest on energies at 0 K in r²SCAN, by our DFT code, of the elements, the host and any competing phases, each relaxed within its symmetry and searched for lower magnetic states in small cells. Those phases were picked from lists of known and predicted crystals by earlier calculations and learned potentials' estimates, so one may have been missed. Unmeasured cells that seem to be only the host with a little of the guest weren't counted.", "Between the charges 0 and −2 this Na's Bader charge changes by only 0.01 e, so the carriers that make that difference probably lie mostly on the host's atoms.", "This Na has no valence electron left to give once the defect's charge is −2, so at 0 the further holes are on the host's atoms."], "on HSE06": ["Our DFT code then relaxed the perfect cell and three of the defect's structures in HSE06, on the same lattice. The perfect cell's atoms moved by up to 0.01 Å, which gained 0.01 eV, and the defect's structures were given the same moves beforehand. The valence-band top and the gap of 3.06 eV are HSE06's by our DFT code for the crystal's own cell, whose atoms were relaxed likewise, but on a k-mesh and with its symmetry kept. That widened the gap by 0.03 eV.", "At each structure's end our DFT code searched for a lower electronic state, with the net spin free. The atoms were held in that search, so it can miss a state that is lower only once they have moved. For the states that count it found none more than 0.03 eV lower.", "With r²SCAN, VASP also relaxed the states that are stable or nearly so in a larger supercell, of 175 atoms whose images lie 12.8 Å apart, and corrected them likewise. That changed their energies by −0.14 eV at 0, +0.06 eV at −1 and −0.01 eV at −2. HSE06 wasn't run in that cell, and its energies at those charges are given the same changes. Any other charge takes the change of the nearest one that was repeated without a trapped carrier. Where its own hole is spread and not trapped, that state takes the change of the one without it.", "As the Fermi level rises through the gap, the defect's charge goes from 0 to −1, then −2. (0/−1) lies 0.79 eV above the valence-band top and 2.27 eV below the conduction-band bottom. (−1/−2) lies 0.97 eV above the valence-band top and 2.09 eV below the conduction-band bottom. No positive state was found to be stable in the gap.", "Counting from the valence-band top, the study from r²SCAN's energies, in HSE06's gap of 3.03 eV on r²SCAN's structure, has (0/−1) unsettled at 0.32 eV; (−1/−2) at 1.09 eV. That study's energy at a charge of −1 isn't plain r²SCAN's, whose self-interaction tends to spread a carrier. The trapped hole's energy is taken from its orbital, as calculated in the same structure without that carrier.", "At a charge of −2, it has 6 O at 2.34 Å, where In had 6 O at 2.18 Å. At a charge of −1, with one unpaired electron and 81% of the atoms' spin on one O, it has 6 O at 2.29 to 2.49 Å, where In had 6 O at 2.18 Å. At a charge of 0, it has 6 O at 2.19 to 2.46 Å, where In had 6 O at 2.18 Å, and lies 0.3 Å off the site, and 2 O atoms have moved 1.0 Å off their sites, and two O have formed a bond of 1.49 Å.", "The defect's own relaxation in HSE06 gained 0.06 eV at 0, 0.15 eV at −1 and 0.02 eV at −2. With self-interaction taken out, the study in r²SCAN traps a hole 1.09 eV from the valence-band top, at a charge of −1. Methods can differ by half an eV or more on such a carrier, even on one structure.", "At a charge of −1 the defect can capture an electron from the conduction-band bottom, which frees 2.09 eV. The atoms then move, by 2.6 amu^½ Å in mass-weighted distance, and give 1.02 eV to phonons, so the emission peaks at 1.06 eV. Of that relaxation, 0.29 eV is the correction for the cell's size, mostly for the ions' polarisation beyond it. The motion and its forces are only those within the cell. By the forces that set off that motion, the phonons' mean energy is 44 meV, and so the Huang–Rhys factor is 23. That makes the band 0.50 eV wide at half its height in the cold, and 0.60 eV at 300 K. The two states' parabolas cross 0.28 eV up, which is the classical barrier to capture without light. Any error in HSE06's gap passes into these energies. Stiff modes rule the phonons' mean energy, so the Huang–Rhys factor is a lower bound. This hybrid's light, as it's calculated here, wasn't checked against measurement.", "The charge −1 is stable by only 0.09 eV, which is within this method's error, so it may not be stable at all. HSE06 often makes so wide a gap too narrow, by a few tenths of an eV or, in the widest, by over 2 eV, so levels may lie further from one edge or both than is given, and one just inside the true gap may be missed.", "The search can miss holes that are trapped on separate anions, and the hybrid was given a further start for them only where its notes say so, on one choice of atoms. So a state with several holes may lie lower than any here, by some tenths of an eV or more, which would move or add levels on the valence band's side.", "This Na has no valence electron left to give once the defect's charge is −2, so at 0 the further holes are on the host's atoms."], "on DD-RSH-CAM": ["Our DFT code then relaxed the perfect cell and four of the defect's structures in DD-RSH-CAM, on the same lattice. The perfect cell's atoms moved by up to 0.02 Å, which gained 0.05 eV, and the defect's structures were given the same moves beforehand. The valence-band top and the gap of 4.49 eV are DD-RSH-CAM's by our DFT code for the crystal's own cell, whose atoms were relaxed likewise, but on a k-mesh and with its symmetry kept. That widened the gap by 0.06 eV. DD-RSH-CAM's share of exact exchange falls from 100% at short range to 24% at long range, which is the inverse of the crystal's electronic permittivity, and is half way between at 0.3 Å.", "At each structure's end our DFT code searched for a lower electronic state, with the net spin free. The atoms were held in that search, so it can miss a state that is lower only once they have moved. For the states that count it found none more than 0.03 eV lower.", "At a charge of 0 the defect was also relaxed from this hybrid's state at a charge of −1, with a further hole put on another O nearby, which gave the state that counts, whose gain on relaxing is from there. It takes the larger supercell's change at −1, whatever is said of its own charge.", "With r²SCAN, VASP also relaxed the states that are stable or nearly so in a larger supercell, of 175 atoms whose images lie 12.8 Å apart, and corrected them likewise. That changed their energies by −0.14 eV at 0, +0.06 eV at −1 and −0.01 eV at −2. DD-RSH-CAM wasn't run in that cell, and its energies at those charges are given the same changes. Any other charge takes the change of the nearest one that was repeated without a trapped carrier. Where its own hole is spread and not trapped, that state takes the change of the one without it.", "As the Fermi level rises through the gap, the defect's charge goes from 0 to −1, then −2. (0/−1) lies 2.07 eV above the valence-band top and 2.42 eV below the conduction-band bottom. (−1/−2) lies 2.36 eV above the valence-band top and 2.13 eV below the conduction-band bottom. No positive state was found to be stable in the gap.", "Counting from the valence-band top, the study from r²SCAN's energies, in HSE06's gap of 3.0 eV, has (0/−1) unsettled at 0.32 eV; (−1/−2) at 1.09 eV. That puts (−1/−2) 1.94 eV below HSE06's conduction-band bottom. That study's energy at a charge of −1 isn't plain r²SCAN's, whose self-interaction tends to spread a carrier. The trapped hole's energy is taken from its orbital, as calculated in the same structure without that carrier.", "At a charge of −2, it has 6 O at 2.37 Å, where In had 6 O at 2.18 Å. At a charge of −1, with one unpaired electron and 91% of the atoms' spin on one O, it has 6 O at 2.26 to 2.58 Å, where In had 6 O at 2.18 Å. At a charge of 0, with two unpaired electrons and 90% of the atoms' spin on two O, it has 6 O at 2.19 to 2.65 Å, where In had 6 O at 2.18 Å, and lies 0.3 Å off the site.", "The defect's own relaxation in DD-RSH-CAM gained 0.38 eV at 0, 0.42 eV at −1 and 0.04 eV at −2. With self-interaction taken out, the study in r²SCAN traps a hole 1.09 eV from the valence-band top, at a charge of −1. Methods can differ by half an eV or more on such a carrier, even on one structure.", "At a charge of −1 the defect can capture an electron from the conduction-band bottom, which frees 2.13 eV. The atoms then move, by 3.2 amu^½ Å in mass-weighted distance, and give 1.29 eV to phonons, so the emission peaks at 0.83 eV. Of that relaxation, 0.34 eV is the correction for the cell's size, mostly for the ions' polarisation beyond it. The motion and its forces are only those within the cell. By the forces that set off that motion, the phonons' mean energy is 43 meV, and so the Huang–Rhys factor is 30. That makes the band 0.56 eV wide at half its height in the cold, and 0.67 eV at 300 K. The two states' parabolas cross 0.13 eV up, which is the classical barrier to capture without light. Any error in DD-RSH-CAM's gap passes into these energies. Stiff modes rule the phonons' mean energy, so the Huang–Rhys factor is a lower bound. This hybrid's light, as it's calculated here, wasn't checked against measurement.", "In our tests on oxides of Zn, Cd or main-group metals, DD-RSH-CAM's gap was usually wider than the measured one, in nine of them by 0.7 eV on average. So this gap may be too wide, and levels may lie nearer one edge or both than is given.", "The search can miss holes that are trapped on separate anions, and the hybrid was given a further start for them only where its notes say so, on one choice of atoms. So a state with several holes may lie lower than any here, by some tenths of an eV or more, which would move or add levels on the valence band's side.", "A further hole began with its spin parallel to the others. "]}, "run_times": ["HSE06 single point, with a search for lower states, in our DFT code (63 atoms): 162 s on 8 vCPUs (AMD EPYC).", "HSE06 relaxation, with a search for lower states, in our DFT code (63 atoms): 95 s on 8 vCPUs (AMD EPYC).", "HSE06 band edges of the host in our DFT code (7 atoms): 11 s on 16 vCPUs (AMD EPYC).", "HSE06 relaxation of the host's own cell in our DFT code (7 atoms): 36 s on 8 vCPUs (AMD EPYC).", "HSE06 band edges of the host in our DFT code (7 atoms): 19 s on 8 vCPUs (AMD EPYC).", "HSE06 relaxation, with a search for lower states, in our DFT code, 3 runs (63 atoms): 15 to 32 s each on one H200.", "DD-RSH-CAM single point, with a search for lower states, in our DFT code (63 atoms): 220 s on 8 vCPUs (AMD EPYC).", "DD-RSH-CAM relaxation, with a search for lower states, in our DFT code, 2 runs (63 atoms): 203 to 2,542 s each on 8 vCPUs (AMD EPYC, Intel Xeon).", "DD-RSH-CAM band edges of the host in our DFT code (7 atoms): 19 s on 16 vCPUs (AMD EPYC).", "DD-RSH-CAM relaxation of the host's own cell in our DFT code (7 atoms): 60 s on 8 vCPUs (AMD EPYC).", "DD-RSH-CAM band edges of the host in our DFT code (7 atoms): 63 s on 8 vCPUs (Intel Xeon).", "DD-RSH-CAM relaxation, with a search for lower states, in our DFT code, 3 runs (63 atoms): 21 to 60 s each on one H200.", "HSE06 single point, with a search for lower states, in our DFT code (63 atoms): 13 s on one H200.", "DD-RSH-CAM single point, with a search for lower states, in our DFT code (63 atoms): 14 s on one H200.", "HSE06 single point of a reference in our DFT code, 2 runs (1 atoms): 18 to 26 s each on 8 vCPUs (AMD EPYC).", "r²SCAN single point, with a search for lower states, in our DFT code, 4 runs (63 atoms): 30 to 34 s each on 8 vCPUs (AMD EPYC).", "r²SCAN single point of a reference in our DFT code, 2 runs (1 atoms): 4 s each on 8 vCPUs (AMD EPYC)."]}